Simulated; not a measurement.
{"formula": "BiFe2PaO8", "space_group": "I-4m2", "property": "plasma frequency and Fermi velocity", "method": {"name": "r²SCAN+U (U = 2.5 eV on Fe)", "program": "The DFT code and BoltzTraP2 26.3.1", "known_error": "In our tests on 28 metals, its plasma frequencies missed the measured ones by 13% in the median and were mostly too high, most of all in the magnets Fe and FeSn, at 1.7 and 2.6 times the measured."}, "notes": ["BoltzTraP2 interpolated the bands from 349 irreducible k-points. The sums over the Fermi surface are at 300 K, without spin–orbit coupling. The plasma frequency is Drude's, unscreened. All electrons are taken to have one mean free path λ, which isn't calculated. Correlations that make electrons heavier are left out.", "In reality an actinide's 5f bands are much changed by spin–orbit coupling and by correlation, which are left out, so these figures are only a rough guide wherever those bands reach the Fermi level.", "These figures depend on the U, and this method can leave a real Mott insulator metallic.", "These are the figures of the magnetic order that is given, and can change much with that order.", "The remaining notes are on the crystal's structure and ground state.", "Few compounds of Pa have been made, so a missing competing phase is likelier than usual.", "r²SCAN+U can choose the wrong magnetic order, or give one to a crystal that really has none."], "caution": "Some of these results are doubtful; see the notes after them.", "values": {"plasma_frequency_eV": 0.9, "rms_fermi_velocity_1e5_m_per_s": 2.43, "resistivity_times_mean_free_path_1e-16_ohm_m2": 167, "lowest_plasma_frequency_eV": 0.53, "highest_plasma_frequency_eV": 1.03, "resistivity_times_mean_free_path_along_best_axis_1e-16_ohm_m2": 133, "resistivity_times_mean_free_path_along_worst_axis_1e-16_ohm_m2": 343, "spin_polarisation_of_current_percent": 58}, "structure": {"cell": {"a": 6.852, "c": 6.755}, "sites": [["Bi", "2a", 0, 0, 0], ["Fe", "2b", 0, 0, 0.5], ["Fe", "2c", 0, 0.5, 0.25], ["Pa", "2d", 0, 0.5, 0.75], ["O", "8i", 0.1877, 0, 0.3008], ["O", "8i", 0.3097, 0, 0.9447]], "relaxed_in": "r²SCAN+U (U = 2.5 eV on Fe)", "starting_structure": "a calculated one from the Alexandria database"}, "ground_state": {"method": "r²SCAN+U", "program": "dft", "energy_above_hull_meV_per_atom": 158, "magnetic_order": "ferrimagnetic"}, "notes_on_the_results": {"notes": ["The plasma frequency is 1.03 eV in the ab plane and 0.53 along c, with a root mean square of 0.90.", "The resistivity times λ is 133 × 10⁻¹⁶ Ω m² in the ab plane and 343 along c, with a harmonic mean of 167.", "The mean plasma frequency is 0.80 eV for the spin of the positive moments and 0.41 eV for the spin of the negative moments, which add in squares. In these sums the two spins have 0.07 and 0.00 states per eV and atom. With one relaxation time, the current's spin polarisation is 58%, in favour of the spin of the positive moments.", "In this method it has few carriers, whose number rests on a slight overlap of the bands, so these figures are only rough.", "The remaining notes are on the crystal's structure and ground state.", "Its opposed Fe moments are equal, as in an antiferromagnet, and it counts as ferrimagnetic only because no symmetry relates their sites.", "The crystal comes out as a metal with its U, which suits insulators: a U favours moments, and an order of charges or orbitals that would open a gap can be missed."]}, "run_times": {"this_property": ["r²SCAN+U single point with band energies, 5 runs (12 atoms, 500 k-points, spin-polarised): from 48 s (bands at 126 k-points) to 4.5 min (bands at 349 k-points) on 16 vCPUs (Intel Xeon), summing to 11 min.", "BoltzTraP2, band interpolation and Boltzmann transport, 3 runs (12 atoms): from 3 s (5 bands, 59 irreducible k-points) to 3 s (6 bands, 349 irreducible k-points) on 4 vCPUs (Intel Xeon), summing to 9 s.", "Together these used 3.1 vCPU-hours."]}}